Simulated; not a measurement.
{"subject": "Diffusion of one Ir adatom on Rh(111) under 1.5% of biaxial compression", "series": ["Adatoms on Rh(111) under 1.5% of biaxial compression, in which the adatom changes", "Ir adatoms on Rh(111), under strain, in which the biaxial strain changes"], "substrate": "The cell has Rh₆₄ and one adatom, in 10.53 × 10.53 Å at 60°, and is 22.1 Å high. It was cut from the fcc crystal (a = 3.780 Å in PBEsol), with close-packed rows along x, and its lowest 32 atoms are held. The clean slab was relaxed in each semilocal method, also from one random shake, which found nothing lower by over 0.02 eV. No other reconstruction was tried, whatever the real face does.", "method": {"PBEsol": "Plane-wave PAW in the DFT code, with a cutoff of 420 eV (the middle of a smooth one), 3 × 3 k-points centred on Γ, Gaussian smearing of 0.15 eV extrapolated to zero, and a dipole correction. Sites and saddles were run without spin, unless a test of each found a lower magnetic state. Each site and saddle is converged to 0.03 eV/Å on DFT's own forces, and each saddle's DFT curvature along its path is negative or nearly zero, unless a doubt says otherwise. Forces had an SCF tolerance of 1e-6 eV an atom, which is looser than the default. Each energy had the default, and the program's search for lower electronic states. In a magnetic slab that search keeps the order of the slab's moments.", "r²SCAN+rVV10": "Converged in the same way at its own lattice constant (+0.2%), with a cutoff of 570 eV. Its points began at PBEsol's, and it had no search of its own for other sites or paths.", "RPBE": "Converged in the same way at its own lattice constant (+1.9%), with a cutoff of 420 eV. Its points began at PBEsol's, and it had no search of its own for other sites or paths.", "search": "The learned potential PET-MAD-S v1.6.0, corrected to this case's 11 PBEsol points, proposed the structures. From 6 unlike places it found 2 sites and traced 1 path between sites, and 4 exchanges with one surface atom, of which DFT followed the lowest if it came within about 0.6 eV of the hops. Every energy here is DFT's, but which sites a saddle joins, and the stability of each point in other directions, rest on that corrected potential. An exchange that DFT didn't follow can still end far below the adatom's lowest site.", "left_out": "The energies have no zero-point or thermal part, and no spin–orbit coupling. The cell is neutral, and the surface has no defects but those named."}, "known_errors": ["No measurement on a strained, capped, alloyed or partly covered metal was compared. Against 87 measured barriers on flat faces, mostly of metals, r²SCAN+rVV10's median error is 26% (0.08 eV), more often too high than too low, which misses our mark of 20%. Between cases that share an adatom or a substrate and differ by over 0.1 eV, it has the right order in 169 of 186 pairs, with a mean error of 47% of the mean difference. The measurements have errors too, and those of different laboratories sometimes differ severalfold. On the 67 that all three have, the median errors are 25% in r²SCAN+rVV10, 26% in PBEsol and 19% in RPBE.", "Against 26 measured adsorption energies of metal atoms, nearly all on metals, r²SCAN+rVV10's median error is 26% (0.53 eV; always guessing the measured median gives 15%), and it binds too strongly in 21. That misses our mark of 10%.", "A harder search from other starts, begun on another potential, was made for 24 random cases of this sort. It changed none of 31 barriers by over 0.03 eV, and 2 more had a value in only one of the searches. Rearranged structures are only met by chance, and it met one over 0.1 eV below the usual search's lowest in 1 of those cases. In one its lowest site was 1.6 eV (20%) higher.", "In 15 random cases on flat metals, two more layers with a finer k-mesh and more vacuum changed barriers by a mean of 0.01 eV (2% of their mean size) and at most 0.03 eV, and adsorption energies by a mean of 0.04 eV (1% or less of their mean size) and at most 0.14 eV. In 1 case the larger cell gave no barrier. In one more the two cells' lowest sites were unlike structures, 2.8 eV apart.", "In 11 random cases on flat metals, a wider cell changed barriers by a mean of 0.01 eV (3% of their mean size) and at most 0.07 eV, and adsorption energies by a mean of 0.04 eV (1% of their mean size) and at most 0.11 eV. In one more the two cells' lowest sites were unlike structures, 1.1 eV apart."], "meanings": "An adsorption energy is from the clean slab and the free atom, and is negative where the atom binds. A barrier for hopping is the highest saddle on the lowest route that was found from the adatom's lowest site to a copy of it, less that site's energy. A structure counts as rearranged, and not as a site, if an atom of the slab has left its place, or if the adatom lies over 2 Å below where it would touch the slab from above (by covalent radii).", "doubts": ["Some of these results are doubtful; see the notes after them."], "energies_eV": {"barrier for hopping, in the easiest direction": {"PBEsol": 0.221, "r²SCAN+rVV10": 0.168, "RPBE": 0.193}, "adsorption energy": {"PBEsol": -5.79, "r²SCAN+rVV10": -5.073, "RPBE": -4.395}}, "agreement_between_methods": ["The barrier for hopping spans 0.053 eV among these 3 methods, or 27% of their mean size.", "The adsorption energy spans 1.395 eV among these 3 methods, or 27% of their mean size.", "They agree on the sign of each energy that more than one of them gives."], "rates_per_second": {"about": "At 25, 100, 250 and 400 °C, for crossing one copy of that saddle from the site that its barrier counts from, by transition-state theory with no tunnelling or recrossing. Every method takes PBEsol's prefactors, which treat the adatom alone, on a held slab, as a quantum harmonic oscillator. The prefactors haven't been checked against measurements, and an error of 0.1 eV in a barrier changes a rate 49-fold at 25 °C and 5.6-fold at 400 °C.", "hopping, in the easiest direction": {"prefactor": "1.8e12, 1.8e12, 1.8e12, 1.8e12 (from vibrations of 2.3, 2.3 and 4.9 THz at the site, and 2.9 and 4.9 THz across the saddle)", "note": "The barrier is under 3 kT from 400 °C in r²SCAN+rVV10. The motion is then no longer by separate hops, and the rate is only a scale.", "PBEsol": "3.3e8, 1.9e9, 1.3e10, 4.0e10", "r²SCAN+rVV10": "2.6e9, 9.6e9, 4.3e10, 9.9e10", "RPBE": "9.8e8, 4.4e9, 2.5e10, 6.4e10", "fastest_over_slowest": "7.9, 5.2, 3.2, 2.5"}}, "routes_in_PBEsol": {"barrier for hopping, in the easiest direction": "Routes of this height span the whole plane. On the corrected potential one of them has 2 moves, of 1.5 and 1.5 Å, and advances by (2.6, 0.0) Å."}, "sites_and_saddles_in_PBEsol": {"lowest site": {"place": "an fcc hollow (above no atom of the second layer)", "nearest_neighbours_A": "3 Rh at 2.43", "height_over_the_clean_slab's_outermost_atom_A": 1.94, "most_displaced_atom_of_the_slab": "Rh, by 0.09 Å", "adatom's_Bader_charge_e": -0.11, "adatom's_Hirshfeld_moment_muB": 0.0, "change_in_the_work_function_eV": -0.42, "atoms_around_the_adatom_A": "Ir 0.00 0.00 0.00; Rh 0.00 1.56 -1.86; Rh -1.35 -0.78 -1.86; Rh 1.35 -0.78 -1.86; Rh 2.65 1.53 -1.92; Rh -2.65 1.53 -1.92; Rh 0.00 -3.06 -1.92"}, "saddle of the hop": {"energy_over_the_lowest_site_eV": 0.221, "place": "a bridge", "nearest_neighbours_A": "2 Rh at 2.37", "height_over_the_clean_slab's_outermost_atom_A": 1.9, "most_displaced_atom_of_the_slab": "Rh, by 0.11 Å", "adatom's_Bader_charge_e": -0.12, "adatom's_Hirshfeld_moment_muB": 0.0, "change_in_the_work_function_eV": -0.39, "adatom's_rough_share_of_the_motion_along_the_path": 0.92, "atoms_around_the_adatom_A": "Ir 0.00 0.00 0.00; Rh 0.69 -1.24 -1.90; Rh -0.73 1.22 -1.90; Rh 1.92 1.11 -1.80; Rh -1.95 -1.12 -1.79; Rh 0.65 3.44 -1.90; Rh 3.30 -1.15 -1.89; Rh -3.33 1.14 -1.89; Rh -0.68 -3.46 -1.89; Rh 0.66 0.38 -4.08"}, "other site 1": {"energy_over_the_lowest_site_eV": 0.035, "place": "an hcp hollow (above an atom of the second layer)", "nearest_neighbours_A": "3 Rh at 2.42", "height_over_the_clean_slab's_outermost_atom_A": 1.88, "most_displaced_atom_of_the_slab": "Rh, by 0.09 Å", "adatom's_Bader_charge_e": -0.11, "adatom's_Hirshfeld_moment_muB": 0.0, "change_in_the_work_function_eV": -0.42, "atoms_around_the_adatom_A": "Ir 0.00 0.00 0.00; Rh 0.00 -1.59 -1.83; Rh -1.38 0.80 -1.83; Rh 1.38 0.80 -1.83; Rh -2.65 -1.53 -1.87; Rh 2.65 -1.53 -1.87; Rh 0.00 3.06 -1.87; Rh 0.00 0.00 -4.06"}}, "clean_surface": {"work_function_eV": {"PBEsol": 5.33, "r²SCAN+rVV10": 5.27, "RPBE": 4.99}, "top_layer's_d_band_centre_from_the_Fermi_level_eV": {"PBEsol": {"Rh": -1.96}}, "largest_Hirshfeld_moment_of_an_atom_muB": {"PBEsol": 0.0, "r²SCAN+rVV10": 0.38, "RPBE": 0.0}}, "free_atom": {"moment_muB": {"PBEsol": 3.0, "r²SCAN+rVV10": 3.0, "RPBE": 3.0}}, "notes_on_the_results": {"doubts": ["The methods give the adatom unlike spins at its lowest site, with 0.0 μB in PBEsol, 1.2 μB in r²SCAN+rVV10 and 0.0 μB in RPBE.", "The clean slab is magnetic in r²SCAN+rVV10 (up to 0.38 μB on an atom), but not in PBEsol and RPBE. That magnetism may be an error of the functional, which its values then carry."]}, "run_times": ["r²SCAN+rVV10 relaxation of a bulk metal in the DFT code (1 atoms): 9 s on 8 vCPUs (AMD EPYC).", "r²SCAN+rVV10 relaxation of a clean slab (64 atoms): 1,171 s on 16 vCPUs (AMD EPYC).", "PBEsol relaxation of a bulk metal in the DFT code (1 atoms): 8 s on 8 vCPUs (AMD EPYC).", "PBEsol relaxation of a clean slab, 2 runs (64 atoms): 50 to 258 s each on 16 vCPUs (AMD EPYC).", "search for sites and paths on the learned potential PET-MAD-S v1.6.0 (65 atoms): 195 s on 8 vCPUs (Intel Xeon).", "PBEsol single points that steer the search in the DFT code, 2 runs (65 atoms): 158 to 240 s each on 16 vCPUs (AMD EPYC).", "search for sites and paths on the learned potential PET-MAD-S v1.6.0, corrected to the DFT points so far, 2 runs (65 atoms): 126 to 218 s each on 8 vCPUs (AMD EPYC).", "PBEsol points that settle a minimum, and its search for lower states, in the DFT code, 2 runs (65 atoms): 254 to 428 s each on 16 vCPUs (AMD EPYC, Intel Xeon).", "PBEsol points that settle a saddle, and its search for lower states, in the DFT code (65 atoms): 411 s on 16 vCPUs (AMD EPYC).", "PBEsol single point of a clean slab, with the search for lower states, in the DFT code (64 atoms): 338 s on 16 vCPUs (AMD EPYC).", "PBEsol states of a free atom in the DFT code (1 atoms): 30 s on 8 vCPUs (AMD EPYC).", "PBEsol single points for the adatom's vibrations in the DFT code, 2 runs (65 atoms): 139 to 271 s each on 16 vCPUs (AMD EPYC, AMD EPYC 9755).", "r²SCAN+rVV10 single point of a clean slab, with the search for lower states, in the DFT code (64 atoms): 480 s on 16 vCPUs (AMD EPYC).", "r²SCAN+rVV10 states of a free atom in the DFT code (1 atoms): 242 s on 8 vCPUs (AMD EPYC).", "r²SCAN+rVV10 points that settle a minimum, and its search for lower states, in the DFT code, 2 runs (65 atoms): 893 to 1,108 s each on 16 vCPUs (AMD EPYC).", "r²SCAN+rVV10 points that settle a saddle, and its search for lower states, in the DFT code (65 atoms): 1,240 s on 16 vCPUs (Intel Xeon).", "RPBE relaxation of a bulk metal in the DFT code (1 atoms): 8 s on 8 vCPUs (AMD EPYC).", "RPBE relaxation of a clean slab, 2 runs (64 atoms): 40 to 307 s each on 16 vCPUs (AMD EPYC, Intel Xeon).", "RPBE single point of a clean slab, with the search for lower states, in the DFT code (64 atoms): 496 s on 16 vCPUs (Intel Xeon).", "RPBE states of a free atom in the DFT code (1 atoms): 49 s on 8 vCPUs (AMD EPYC).", "RPBE points that settle a minimum, and its search for lower states, in the DFT code, 2 runs (65 atoms): 250 to 492 s each on 16 vCPUs (AMD EPYC, Intel Xeon 6975P-C).", "RPBE points that settle a saddle, and its search for lower states, in the DFT code (65 atoms): 1,818 s on 16 vCPUs (Intel Xeon)."]}